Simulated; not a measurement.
{"formula": "LaNi5", "space_group": "P6/mmm", "property": "the elastic constants, and the bulk, shear and Young's moduli", "method": {"name": "small strains, starting from the crystal as relaxed in rev-vdW-DF2", "program": "VASP 6.6.1", "run_in": "rev-vdW-DF2", "as_run": ["VASP strained the relaxed crystal, in rev-vdW-DF2."], "in_general": "The cell is strained slightly along each independent direction, its atoms are relaxed, and the elastic constants are read from the stresses, in the ground state's own method and magnetic order. The moduli are Hill's means for a dense polycrystal at 0 K. They say how a perfect crystal gives at first, and nothing of when it yields or breaks. Our DFT code, VASP or ABINIT gives the forces and stresses, and our own scripts fit the constants to them. Outside our DFT code they also relax the atoms, and they correct VASP's stress for its cutoff."}, "notes": ["VASP strained the relaxed crystal, in rev-vdW-DF2."], "values": {"bulk_modulus_in_GPa": 144, "shear_modulus_in_GPa": 61, "Young's_modulus_in_GPa": 160}, "structure": {"cell": {"a": 4.966, "c": 3.956}, "sites": [["La", "1a", 0, 0, 0], ["Ni", "2c", "1/3", "2/3", 0], ["Ni", "3g", 0.5, 0, 0.5]], "relaxed_in": "rev-vdW-DF2", "starting_structure": "a measured one from the Crystallography Open Database"}, "notes_on_the_results": {"notes": ["Elastic constants in GPa (atoms relaxed under strains of about 2%, x along a and y in the plane of a and b): C₁₁ = 213, C₁₂ = 115, C₁₃ = 92.7, C₃₃ = 270, C₄₄ = 64.2.", "A polycrystal, by Hill's mean: bulk modulus 144 GPa, shear modulus 60.7 GPa, Young's modulus 160 GPa, Poisson's ratio 0.31."]}, "run_times": {"this_calculation": ["The learned potential PET-OMat, finite-difference Hessian to precondition DFT's relaxation, 5 runs (6 atoms): 1 to 14 s each on 4 vCPUs (AMD EPYC), summing to 32 s.", "VASP, rev-vdW-DF2 relaxation in a fixed cell for the elastic constants, 5 runs (6 atoms, 3,332 k-points, spin-polarised): from 10 min (1 step) to 3.0 h (2 steps) on 16 vCPUs (AMD EPYC), summing to 6.0 h.", "Together these used 96 vCPU-hours."]}}